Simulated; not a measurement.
{"formula": "Y4GaGeTe2", "space_group": "P2/m", "property": "optical response and colour of a metal", "method": {"name": "r²SCAN+rVV10", "program": "dft", "known_error": "In our tests on 21 metals, its reflectance near 633 nm missed the measured one by 4 percentage points in the median, but by 19 to 28 in copper, TiN and AuAl₂, and in an earlier test by 38 in VN."}, "notes": ["The spectrum is that of independent particles, without local fields or spin–orbit coupling. The free electrons' damping isn't calculated, but taken as 0.1 eV. The transitions between bands are smeared by 0.1 eV, and their lifetimes, which would smooth peaks and dips, are left out.", "A reflectance is a flat surface's at normal incidence, and the colour is that of its mirror reflection in daylight. They and ε are means over polarisations. The film is free-standing and has that mean ε, and the sunlight is AM1.5G. The sphere is far smaller than the wavelength, and a value for a range is a mean over photon energy.", "The lowest plasmon is taken as the first energy at which ε₁ rises through zero with an ε₂ under 2, or under 5 if that zero is sharp. The strongest peak of energy loss can lie far higher. Over 8 eV ε₁ often grazes zero, so the plasmon can be many eV wide, and another zero could have counted. Its energy hasn't been tested against measurement."], "values": {"unscreened_plasma_energy_of_free_electrons_eV": 2.44, "least_unscreened_plasma_energy_over_polarisations_eV": 1.68, "polarisation_of_plasmon_and_onset": "in the direction in which the crystal conducts best", "lowest_plasmon_eV": 15.02, "interband_onset_eV": null, "reflectance_percent": {"450 nm": 33, "550 nm": 32, "633 nm": 33, "650 nm": 34}, "permittivity_at_633_nm": {"ε1": 3.9, "ε2": 8.2}, "interband_ε2": {"0.5 eV": 32, "0.75 eV": 22, "1 eV": 16, "1.25 eV": 13, "1.5 eV": 11, "2 eV": 8.1, "3 eV": 9.2, "5 eV": 9.3}, "colour_CIELAB": {"L*": 63, "a*": 1, "b*": -2, "C*": 2}, "sunlight_absorbed_by_an_opaque_piece_percent": 59, "daylight_through_a_10_nm_film_percent": 46, "width_of_hyperbolic_range_eV": 0.0, "absorption_of_a_small_sphere_in_water_um2_per_um3": {"400 to 700 nm": 16, "700 to 1350 nm": 9.8}, "mean_interband_ε2_from_800_to_2500_nm": 18}, "structure": {"cell": {"a": 7.259, "b": 4.165, "c": 7.626, "beta": 108.27}, "sites": [["Y", "2m", 0.2609, 0, 0.7771], ["Y", "2n", 0.2452, 0.5, 0.2289], ["Ga", "1a", 0, 0, 0], ["Ge", "1e", 0.5, 0.5, 0], ["Te", "1f", 0, 0.5, 0.5], ["Te", "1g", 0.5, 0, 0.5]], "relaxed_in": "r²SCAN+rVV10", "starting_structure": "a calculated one from the Alexandria database"}, "ground_state": {"method": "r²SCAN+rVV10", "program": "dft", "energy_above_hull_meV_per_atom": 84, "magnetic_order": "none"}, "notes_on_the_results": {"notes": ["The free electrons' plasma energy is 2.44 eV (2.8 at 8° from a, 2.7 along b and 1.7 nearly perpendicular to the ab plane). The plasmon is given for light polarised in the direction in which the crystal conducts best. That polarisation's ε₁ first rises through zero at 1.73 eV, but with an ε₂ of 8.3 that is too damped to count as a plasmon. The lowest zero that is sharp, or has little loss, is the plasmon at 15.02 eV.", "Up to 8 eV, the mean ε₂ of the transitions between bands has a local peak of 9.5 at 4.8 eV. For light polarised in the direction in which the crystal conducts best, the ε₂ of the transitions between bands is already over 1 at 0.3 eV, the lowest energy that is looked at, so no onset is given. A clear window, in which it stays under 1 just above the plasmon, is looked for only where the plasmon lies under 5 eV.", "At 633 nm, depending on the polarisation, the reflectance runs from 30 to 38%, a contrast of 8 points.", "The absorption of a small sphere of it in water has no strong, clear peak between 0.5 and 5 eV, but rises to 46 μm² per μm³ by 5 eV. The sphere's plasmon needs ε₁ near −3.5 and a small ε₂.", "From 0.39 eV to 1.72 eV, ε₁ is negative for one polarisation and positive for another, and that is the widest of several such stretches. But to count as hyperbolic it has to be larger in size than ε₂ in both, and no such range is 0.05 eV wide. Within that stretch it comes nearest at 0.62 eV, where ε is −14 + 34i along a and 8.1 + 18i perpendicular to the ab plane."]}, "run_times": {"this_property": ["r²SCAN+rVV10 single point with independent-particle optics (8 atoms, 280 k-points, 140-point k-mesh for the optics, 133 bands, k·p interpolation between the k-points): 32 s on 16 vCPUs (AMD EPYC)."]}}